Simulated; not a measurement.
{"formula": "K2CO3", "space_group": "P2_1/c", "property": "elastic stiffness", "method": {"name": "r²SCAN, from the stresses under strains of about 1% with the atoms relaxed, at 0 K", "program": "dft", "known_error": "In our tests of r²SCAN on semiconductors and insulators without moments, the bulk modulus was typically 6% from the measured one (167 crystals), and the shear modulus 4%, mostly too high (57)."}, "notes": ["The constants are the independent ones, in Voigt's notation, with x along a and y in the plane of a and b.", "The first three moduli are a polycrystal's, as Hill's means of Reuss's and Voigt's bounds, and they give the sound speeds and the Debye temperature. The hydrostatic bulk modulus is a single crystal's, in the limit of zero pressure. The minimum conductivity is Cahill's estimate of what vibrations alone would carry in the same solid fully disordered, at high temperature, and isn't the crystal's.", "An elastically stable crystal can still have unstable vibrations.", "The remaining notes are on the crystal's structure and ground state.", "The gap in r²SCAN is typically 20 to 30% too narrow, by our tests."], "caution": "Some of these results are doubtful; see the notes after them.", "structure": {"cell": {"a": 5.636, "b": 9.784, "c": 6.839, "beta": 99.38}, "sites": [["K", "4e", 0.2362, 0.2358, 0.4698], ["K", "4e", 0.2595, 0.5824, 0.2955], ["C", "4e", 0.2524, 0.5829, 0.7483], ["O", "4e", 0.0854, 0.6377, 0.8307], ["O", "4e", 0.235, 0.0431, 0.1905], ["O", "4e", 0.4375, 0.6536, 0.7201]], "relaxed_in": "r²SCAN", "starting_structure": "a measured one from the Crystallography Open Database"}, "values": {"bulk_modulus_GPa": 30.3, "shear_modulus_GPa": 13.4, "young_modulus_GPa": 35.1, "poisson_ratio": 0.31, "elastically_stable": true, "elastic_constants_GPa": {"C11": 77.6, "C12": 26.1, "C13": 22.9, "C22": 56.3, "C23": 27.1, "C33": 28.7, "C44": 11.9, "C55": 15.9, "C66": 24.2, "C15": -16.3, "C25": -0.5, "C35": -4.8, "C46": -6.5}, "density_g_per_cm3": 2.47, "hydrostatic_bulk_modulus_GPa": 25.6, "bulk_modulus_bounds_GPa": [25.6, 35.0], "shear_modulus_bounds_GPa": [10.7, 16.2], "universal_anisotropy_index": 2.9, "bulk_over_shear_modulus": 2.25, "young_moduli_along_x_y_z_GPa": [47.0, 28.4, 13.7], "linear_compressibilities_along_x_y_z_per_TPa": [7.18, -1.52, 33.5], "longitudinal_sound_speed_km_per_s": 4.42, "transverse_sound_speed_km_per_s": 2.33, "mean_sound_speed_km_per_s": 2.61, "debye_temperature_K": 312, "minimum_lattice_thermal_conductivity_W_per_m_K": 0.81}, "measured": ["Measured: density 2.43 g/cm³ (monoclinic, given as specific gravity).", "Measured: density 2.428 g/cm³ (monoclinic, 292 K).", "Measured: density 2.4 g/cm³."], "ground_state": {"method": "r²SCAN", "program": "dft", "energy_above_hull_meV_per_atom": 0, "magnetic_order": "none"}, "notes_on_the_results": {"notes": ["The crystal is so anisotropic that its polycrystal's moduli are only a rough guide."]}, "run_times": {"this_property": ["r²SCAN relaxation in a fixed cell for the elastic constants, 9 runs (24 atoms, 48 k-points): from 9 s (2 steps) to 22 s (6 steps) on 16 vCPUs (AMD EPYC), summing to 2.6 min."]}}